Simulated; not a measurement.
{"step": "Ir(MeCp)(chd)* → Ir(MeCp)* + chd*", "covered_by": "CO*, 9 in the cell, or 5.6 a nm²", "abbreviations": {"MeCp": "methylcyclopentadienyl, C6H7", "chd": "1,3-cyclohexadiene, C6H8"}, "face": "Ir(111)", "about": "Part of a network of reactions for the thermal atomic layer deposition of Ir on itself. The slab was cut from the crystal at rev-vdW-DF2's lattice (a = 3.859 Å), and is 11.1 Å thick, with its lowest 67% of atoms held. In rev-vdW-DF2's tests of this slab with Cl, CO and an adatom, a finer k-mesh than the energies' moved an energy of adsorption by up to 0.02 eV (1.0%), a wider cell (where the site was the same) by 0.05 eV (2.3%), and more held layers by 0.06 eV (2.9%), where the percentages are of those energies' mean size.", "method": "Plane-wave PAW DFT in our DFT code. rev-vdW-DF2 made the structures and vibrations, from starts that learned potentials proposed, and r²SCAN+rVV10, optB88-vdW and RPBE are single points on those structures. optB88-vdW is close kin to rev-vdW-DF2, so their agreement shows little. RPBE has no dispersion, so it binds large fragments too weakly, to the slab and to each other. A star marks what is adsorbed. Energies are electronic, with no zero-point energy unless they say so. PET-MAD ran with D3 dispersion. The slab is Ir150, with its lowest 100 atoms held, in a cell of 1.61 nm² by 32.5 Å, with a dipole correction. Its k-mesh is 2×2 shifted for structures and 3×3 shifted for energies, which are extrapolated from a Gaussian smearing of 0.2 eV. Each energy had a search for lower electronic states. rev-vdW-DF2's also tested for a magnet, and the other methods have spin only where it found one. In a bond or a structure the slab's atoms are marked (s) and the layer's (l), and z is from the slab's highest atom under the layer alone. Atoms count as bonded within 1.22 times the sum of their covalent radii plus 0.1 Å, and hollows of different stacking aren't told apart. Wavenumbers are with the slab held still, so by the reduced mass the stretch of a bond to one of its atoms is too low, by up to about half where that atom is much the lighter. The layer is held still too, so the stretch of a heavy atom's bond to one of its light atoms can be several times too low. The layer's copies are spectators, and whatever the equation names is added to them. Every structure has that same count, which stay whole on the slab but are arranged anew, and its energy is taken against the layer alone, as its own search arranged it, which needn't be the lowest way. What is added can squeeze the spectators into the rest of a small cell, which can cost more than on a wide face at this coverage. Only a metal atom that is added, bare or in a complex, may bond to spectators, and not if one of its ligands is their like. Any other bond to one counts as another species, and so as another step. Whether such a layer would form, or last at a process's temperature, isn't tested here. Each reactant and product is at its lowest found, in a cell of its own with the whole layer. But Ir(MeCp)(chd)* was sought by landing the free molecule, so a lower form may lie behind a barrier. A path may pass through such a form, and the values still count from the given one.", "the_layer_alone_in_rev-vdW-DF2": {"copies_by_their_bonds": {"C to 1 Ir": 9}}, "search": "The learned potential PET-MAD began 32 scans, tried tops in 112 further arrangements of the spectators, and refined the lowest. DFT tried 2 of its lowest paths, and a lower one may exist. Moves between sites, of the spectators too, are taken to be faster than the step.", "known_errors": ["Against 15 barriers of small molecules on Ru, Rh, Ir and NiAl, derived from measurements (three are those of functionals that match molecular beams, one of them RPBE), the mean absolute error was 0.41 eV (46% of the mean size) in rev-vdW-DF2, 0.50 (55%) in r²SCAN+rVV10, 0.35 (39%) in optB88-vdW and 0.16 (18%) in RPBE. On average rev-vdW-DF2 put the 7 from the gas 0.56 eV (77%) too low, the 5 splittings on the surface 0.29 eV (31%) too low and the 3 recombinations 0.28 eV (22%) too high. In rev-vdW-DF2, 29 differences between them of over 0.2 eV (0.87 on average) were 58% off, and 86% had the right sign. So rev-vdW-DF2 missed our pass mark (0.2 eV and 25%, with differences under 50% off and 85% right in sign). RPBE met it. Trends between faces are barely tested. No measured case had a halogen, a precursor or a large ligand, or was on Mo or a silicide.", "In all 26 whole reactions that were checked against tabulated enthalpies (of metal halides, carbonyls and RuO₄), all four methods put the way from the gaseous precursor to the film too far uphill, by a mean 1.6 to 1.9 eV a molecule (47% to 57% of the mean size). Their spread doesn't show this error, and how it's shared among the steps is unknown.", "That check is of clean faces. Among spectators only two values were checked, water's binding among O on Ru and CO's barrier to burning among O on Rh (with 0.44 of a layer, against the measured 0.5), and the mean absolute error was 0.18 eV (20% of the mean size) in rev-vdW-DF2, 0.33 (37%) in r²SCAN+rVV10, 0.18 (21%) in optB88-vdW and 0.27 (30%) in RPBE. These are too few for a pass.", "A lower arrangement may exist. A fragment that is no step's reactant has seldom had such a start.", "Of 161 random states and tops on covered faces, a search twice as long from another seed found one lower by over 0.1 eV for 29 (18%), by 1.12 eV at most, and only a higher one for 25. It found one for 1 of the 2 that had none.", "In 14 random cases with no spin in the narrower cells, VASP's r²SCAN+rVV10 gave the saddles' heights over their two ends within 0.008 eV of this program's on average (1.0% of their mean size), and 0.04 eV at worst."], "outcome": "The top is a saddle that was converged on DFT's forces, with a negative curvature along its mode. DFT relaxations from its two sides gave the structures before and after it. Those could stop at 0.05 eV/Å, so either may be a shelf and no true minimum. It's the highest point of a path of several stages, not all of which DFT followed. The reactants are still whole on both sides of this saddle, so it only changes how they're bound. ", "top_above_the_reactants_eV": {"covered": {"rev-vdW-DF2": 0.74, "r²SCAN+rVV10": 0.61, "optB88-vdW": 0.79, "RPBE": 1.9, "range": "1.29 eV, 128% of their mean size (0.18 eV without RPBE)"}}, "top_above_the_free_molecule_eV": {"covered": {"rev-vdW-DF2": -0.2, "r²SCAN+rVV10": -0.58, "optB88-vdW": -0.44, "RPBE": 2.64, "range": "3.22 eV, 334% of their mean size (0.38 eV without RPBE)", "signs": "differ, but only by RPBE's"}}, "rates": {"about": "By transition-state theory, at kT/h over the highest in free energy of the top and the two sides, with no tunnelling, diffusion or count of equivalent paths. Where two fragments meet, a constant is per site, and is to be multiplied by both coverages. The adsorbate's atoms vibrate harmonically on a rigid slab, with imaginary modes and those under 50 cm⁻¹ raised to that, which understates the entropy of what is loosely bound. They leave out the layer's own vibrations and the entropy of its arrangements. The products apart have no energy here, so no rise to them is counted.", "°C": [200, 300, 400], "forward": {"rev-vdW-DF2_zero_point_change_to_the_top_eV": -0.03, "rev-vdW-DF2_prefactor_over_the_top_at_300_°C_per_s": "6.8e+11", "log10_rate_constant_per_s": {"rev-vdW-DF2": [4.2, 5.6, 6.5], "r²SCAN+rVV10": [5.6, 6.7, 7.5], "optB88-vdW": [3.7, 5.2, 6.2], "RPBE": [-8.1, -4.6, -2.1], "range": [13.7, 11.3, 9.6], "range_without_RPBE": [1.9, 1.5, 1.3]}}, "from_the_gas": {"about": "Of an ideal gas that is trapped at every collision, and then either leaves or takes this step, on 15 sites a nm². It assumes a free way to where the path begins, which may be a ready hole in the layer, so the real chance may be orders of magnitude lower.", "collisions_per_site_and_s_at_10_Pa": [4300.0, 3900.0, 3600.0], "log10_chance_per_collision_if_the_way_in_is_free": {"rev-vdW-DF2": [-3.8, -4.0, -4.1], "r²SCAN+rVV10": [-0.2, -0.8, -1.4], "optB88-vdW": [-1.3, -1.9, -2.4], "RPBE": [-34.1, -29.0, -25.4], "range": [33.9, 28.2, 24.0], "range_without_RPBE": [3.6, 3.2, 2.7]}}}, "in_rev-vdW-DF2": {"apart": {"Ir(MeCp)(chd)*": "no bond to the slab"}, "along_the_path": {"before": {"eV_against_the_top_on_the_structures_mesh": -0.66, "parting_Ir1–C17_Å": 2.12, "bonded": "no bond to the slab"}, "top": {"eV_against_the_top_on_the_structures_mesh": 0.0, "parting_Ir1–C17_Å": 2.14, "bonded": "no bond to the slab"}, "after": {"eV_against_the_top_on_the_structures_mesh": -1.36, "parting_Ir1–C17_Å": 2.27, "bonded": "Ir to 2 Ir; H to 1 Ir"}}, "at_the_top": {"bonds_to_the_slab_Å": "none, and the nearest contact is 2.01 Å", "own_bonds_Å": {"Ir1–C6": 2.3, "C2–C6": 1.49, "Ir1–C7": 2.26, "C6–C7": 1.42, "Ir1–C9": 2.21, "C7–C9": 1.44, "Ir1–C11": 2.22, "C9–C11": 1.43, "Ir1–C13": 2.25, "C6–C13": 1.45, "C11–C13": 1.43, "Ir1–C15": 2.31, "Ir1–C17": 2.14, "C15–C17": 1.45, "Ir1–C19": 2.22, "C17–C19": 1.41, "C19–C21": 1.51, "C21–C24": 1.54, "C15–C27": 1.38, "C24–C27": 1.49}, "bader_charge_e": 0.88, "bader_charges_e": {"Ir1": 0.44, "C2": 0.05, "C6": -0.04, "C7": -0.11, "C9": -0.08, "C11": -0.05, "C13": -0.08, "C15": -0.07, "C17": -0.12, "C19": -0.06, "C21": 0.06, "C24": 0.04, "C27": -0.02}, "work_function_eV": {"the_layer_alone": 6.1, "with_it": 4.16}, "wavenumbers_cm-1": "154i 41 48 51 69 93 102 106 141 165 175 188 231 237 289 310 327 333 354 388 521 524 537 544 563 616 714 795 801 816 824 842 845 849 856 902 912 918 926 959 959 966 992 1000 1001 1025 1045 1048 1128 1138 1162 1206 1217 1220 1269 1285 1323 1328 1347 1361 1372 1390 1409 1420 1425 1431 1450 1462 1498 2752 2890 2933 2942 2959 2973 2974 2982 3014 3055 3071 3076 3090 3143 3168", "to_the_nearest_spectators_Å": ["H28–O(l) 2.37", "H20–O(l) 2.41", "H5–O(l) 2.70"]}}, "notes": ["Ir(MeCp)(chd)* is bound differently on the clean face (C to 1 Ir), so the two faces' values are of unlike states.", "The clean face's top is no saddle.", "The two faces' tops are bound in unlike ways, so their difference includes a change of path.", "In RPBE the reactant lies above the free molecule at this structure, so barriers and rates from that state mean little there."], "doubts": ["The barrier to getting through the layer from the gas has no estimate here, and may be what limits this step.", "Some of these results are doubtful; see the notes after them."], "notes_on_the_results": {"doubts": ["Ir(MeCp)(chd)* has no bond to the surface, but a Bader charge of +0.40 e in rev-vdW-DF2. The energy of such a transfer of charge depends on the cell's area, and these functionals tend to overstate it."]}, "run_times": ["a search for a fragment's layers with the learned potential PET-MAD (212 atoms): 5,103 s on 16 vCPUs (AMD EPYC).", "anneals by molecular dynamics, and relaxations with a learned potential, and not DFT (168 atoms): 141 s on one shared H100.", "relaxations with a learned potential, and not DFT (168 atoms): 1 s on one shared H100.", "rev-vdW-DF2 relaxation of a slab in our DFT code, 4 runs (168 atoms): 200 to 463 s each on 16 vCPUs (AMD EPYC, Intel Xeon).", "a run of our DFT code that needed more memory, 3 runs (168 to 196 atoms): 357 to 897 s each on 16 vCPUs (Intel Xeon).", "rev-vdW-DF2 single point on a slab in our DFT code, with a search for lower electronic states, 3 runs (168 to 196 atoms): 722 to 1,792 s each on 32 vCPUs (AMD EPYC, Intel Xeon).", "a search for a fragment's poses with the learned potential PET-MAD (178 atoms): 1,003 s on 16 vCPUs (AMD EPYC).", "a search for a step's saddles with the learned potential PET-MAD, 2 runs (178 to 196 atoms): 5,424 to 8,020 s each on 16 vCPUs (AMD EPYC, Intel Xeon).", "a search for a fragment's poses among spectators with the learned potential PET-MAD (196 atoms): 1,370 s on 16 vCPUs (AMD EPYC).", "rev-vdW-DF2 search for a saddle and its ends in our DFT code, with the learned potential PET-MAD choosing the steps (196 atoms): 27,332 s on 16 vCPUs (Intel Xeon).", "r²SCAN+rVV10 single point on a slab in our DFT code, with a search for lower electronic states, 2 runs (168 to 196 atoms): 895 to 1,277 s each on 16 vCPUs (AMD EPYC, Intel Xeon).", "optB88-vdW single point on a slab in our DFT code, with a search for lower electronic states, 2 runs (168 to 196 atoms): 353 to 426 s each on 16 vCPUs (Intel Xeon).", "RPBE single point on a slab in our DFT code, with a search for lower electronic states, 2 runs (168 to 196 atoms): 244 to 350 s each on 16 vCPUs (AMD EPYC, Intel Xeon).", "rev-vdW-DF2 single point on a slab in our DFT code, with a search for lower electronic states (168 atoms): 229 s on 16 vCPUs (Intel Xeon).", "rev-vdW-DF2 force constants of an adsorbate by finite differences in our DFT code, 5 runs (196 atoms): 2,354 to 3,368 s each on 16 vCPUs (Intel Xeon)."]}